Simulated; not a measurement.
{"material": "amorphous Al₆₀Hf₄₀ oxynitride with 30% N", "family": "amorphous high-κ oxides", "design": {"base": "Al", "second": "Hf", "second_percent": 40, "third": null, "third_percent": 0, "fourth": null, "fourth_percent": 0, "nitrogen": 30}, "nominal_atomic_percent": {"Al": 24.21, "Hf": 16.14, "N": 17.89, "O": 41.75}, "method": "One cell of this glass, which learned potentials quenched from the melt and DFT then relaxed. One cell's values scatter about the glass's. Springs kept the hot anions from pairing. So fast a quench leaves more disorder than a real glass has, and the composition may really crystallise or unmix. VASP then calculated the cells in r²SCAN+rVV10 at one k-point, without spin. A cell counts as relaxed if no force is over 0.15 eV/Å. A learned potential proposes how the ions follow a strain or a field, and directions in which it slides are pinned. That can leave one cell's modulus a fifth too high. The moduli are Voigt's averages, an upper bound. Neighbours are counted within 1.32 times the cation's usual distance to its three nearest anions, and their means are over the cations. The mean bond length averages each kind of bond's median. The formation energy is from the elements' crystals and molecules, whose runs had their own cutoff and k-meshes, with no correction. The electrons' responses are plain r²SCAN's. The spectrum is of independent electrons on a finer mesh, with the empty bands raised by HSE06's shift. Tauc's line is fitted where α is 30,000 to 200,000 per cm, and no gap is given where it ends well below the cells' lowest transitions. The index is at 633 nm, from ε∞ in a finite field, with that spectrum's dispersion.", "check_against_measurements": {"summary": "Against measurements on dense films and bulk glasses of oxides and oxynitrides, this method's mean error, and its root-mean-square error in a change, were: density 1% low and 5% (45 cases); Young's modulus 18% low and 21% (29 cases); index 1% high and 3% (34 cases); dielectric constant κ 3% low and 37% (76 cases); Tauc gap 13% low and 23% (31 cases, and 1 with no value). Over amorphous materials of all sorts, they were 1% high and 2% for 50 bond lengths, and 1% high and 13% for 53 coordination numbers. No formation energy or thermal conductivity was compared.", "properties": {"density": {"bar": "met", "least_change_taken_as_resolved": "12%"}, "Young's modulus": {"bar": "missed, with an error in a change of 21% (23% among films), against a bar of 11% and 64% for predicting no change", "least_change_taken_as_resolved": "26%"}, "refractive index": {"bar": "missed, with an error in a change of 4.1% among films, against a bar of 3.5% and 19% for predicting no change", "least_change_taken_as_resolved": "7%"}, "dielectric constant κ": {"bar": "missed, with an error in a change of 37% (45% among films), against a bar of 15% and 90% for predicting no change", "least_change_taken_as_resolved": "57%"}, "Tauc gap": {"bar": "missed, with an error in a change of 23%, against a bar of 9% and 39% for predicting no change", "least_change_taken_as_resolved": "26%"}, "mean bond length": {"bar": "missed, with an error in a change of 2.7% among films, against a bar of 2% and 22% for predicting no change", "least_change_taken_as_resolved": "4%"}, "mean coordination number": {"bar": "missed, with an error in a change of 13% (15% among films), against a bar of 10% and 69% for predicting no change", "least_change_taken_as_resolved": "17%"}}}, "atoms_in_the_cell": {"Al": 24, "Hf": 16, "N": 18, "O": 41}, "density_g_per_cm3": 6.255, "youngs_modulus_gpa": 168.788, "mean_coordination": 4.975, "mean_bond_length_angstrom": 1.971, "formation_energy_ev_per_atom": -2.787, "bulk_modulus_gpa": 130.861, "shear_modulus_gpa": 65.675, "failures": [], "structure_from_the_learned_potential": {"cubic_cell_side_angstrom": 10.555, "positions_angstrom": {"Al": [[2.787, 1.6, 9.334], [9.674, 6.463, 6.006], [8.23, 8.046, 1.437], [5.403, 9.212, 7.503], [2.814, 6.368, 9.98], [7.382, 3.899, 6.321], [3.111, 6.336, 2.51], [7.723, 7.793, 7.985], [5.642, 6.58, 5.847], [6.981, 5.39, 1.167], [1.301, 2.741, 1.664], [7.625, 5.626, 3.788], [4.456, 0.588, 1.281], [3.096, 8.999, 9.371], [9.353, 2.25, 8.249], [2.307, 10.301, 6.73], [1.418, 4.237, 9.443], [9.576, 2.118, 5.124], [1.392, 2.253, 6.359], [5.758, 1.707, 8.301], [3.857, 9.233, 3.825], [3.127, 1.438, 3.937], [5.108, 8.244, 1.304], [5.985, 7.341, 9.79]], "Hf": [[7.339, 8.662, 4.72], [0.119, 7.849, 9.292], [9.197, 0.198, 2.455], [1.524, 4.674, 4.237], [7.606, 2.741, 0.569], [0.665, 7.958, 4.152], [6.223, 1.181, 5.419], [8.985, 5.086, 9.122], [4.169, 4.135, 7.188], [2.427, 7.468, 6.606], [9.53, 10.158, 6.622], [1.604, 10.151, 1.441], [4.825, 3.613, 3.038], [7.776, 10.39, 9.623], [4.143, 3.789, 10.392], [10.311, 5.729, 1.478]], "N": [[2.084, 2.867, 10.544], [10.254, 1.551, 6.776], [9.345, 8.165, 5.303], [6.603, 7.196, 0.985], [6.645, 4.476, 2.752], [4.247, 2.566, 8.74], [3.555, 9.199, 7.582], [3.224, 0.062, 2.658], [6.497, 7.987, 6.605], [4.137, 7.725, 10.265], [2.457, 8.664, 4.901], [4.805, 2.12, 4.307], [1.296, 6.449, 2.831], [6.479, 8.936, 9.034], [3.172, 4.931, 8.872], [0.916, 6.259, 5.579], [8.627, 4.621, 0.512], [0.81, 5.836, 10.203]], "O": [[9.022, 1.905, 10.014], [6.464, 1.413, 9.901], [2.015, 7.413, 8.639], [3.975, 6.294, 6.393], [7.189, 6.32, 8.901], [0.447, 1.161, 1.614], [8.184, 3.69, 7.91], [3.453, 5.436, 1.015], [3.317, 0.19, 10.367], [8.198, 0.781, 7.903], [0.309, 9.182, 2.509], [7.949, 1.668, 2.152], [4.036, 7.849, 2.655], [2.043, 1.19, 7.836], [9.479, 6.642, 7.798], [5.966, 4.951, 6.303], [9.892, 0.634, 4.248], [0.832, 9.28, 7.043], [0.359, 3.245, 5.01], [7.799, 10.443, 5.483], [3.552, 5.116, 3.731], [6.082, 4.287, 0.03], [9.425, 7.322, 0.247], [5.614, 9.896, 1.301], [6.01, 2.719, 6.872], [5.4, 9.767, 4.558], [8.008, 9.131, 2.87], [7.87, 2.587, 5.186], [1.4, 9.145, 10.238], [8.75, 6.523, 2.663], [4.71, 2.362, 1.368], [10.544, 3.73, 8.576], [2.589, 3.627, 6.134], [8.782, 9.709, 0.635], [2.446, 2.82, 3.052], [9.087, 9.004, 8.404], [0.338, 4.023, 2.382], [5.565, 0.366, 7.168], [2.255, 0.951, 5.38], [6.4, 6.839, 4.25], [8.456, 5.256, 5.382]]}}, "structure_relaxed_by_dft": {"cubic_cell_side_angstrom": 10.54, "positions_angstrom": {"Al": [[2.765, 1.591, 9.313], [9.657, 6.458, 6.004], [8.222, 8.035, 1.435], [5.386, 9.193, 7.487], [2.806, 6.356, 9.961], [7.379, 3.896, 6.316], [3.112, 6.331, 2.506], [7.695, 7.782, 7.976], [5.625, 6.565, 5.823], [6.98, 5.388, 1.156], [1.306, 2.747, 1.664], [7.627, 5.61, 3.782], [4.469, 0.592, 1.278], [3.073, 8.98, 9.347], [9.34, 2.246, 8.244], [2.289, 10.265, 6.695], [1.427, 4.226, 9.42], [9.56, 2.101, 5.111], [1.383, 2.245, 6.348], [5.732, 1.704, 8.294], [3.84, 9.223, 3.834], [3.132, 1.447, 3.931], [5.104, 8.243, 1.305], [5.963, 7.313, 9.777]], "Hf": [[7.32, 8.653, 4.7], [0.11, 7.846, 9.261], [9.215, 0.196, 2.441], [1.524, 4.662, 4.223], [7.592, 2.74, 0.588], [0.65, 7.961, 4.14], [6.222, 1.184, 5.428], [9.003, 5.081, 9.112], [4.17, 4.121, 7.163], [2.405, 7.441, 6.606], [9.506, 10.14, 6.624], [1.631, 10.157, 1.413], [4.817, 3.619, 3.032], [7.738, 10.364, 9.623], [4.143, 3.783, 10.373], [10.304, 5.734, 1.476]], "N": [[2.078, 2.856, 10.529], [10.231, 1.55, 6.761], [9.326, 8.162, 5.306], [6.593, 7.19, 0.984], [6.65, 4.463, 2.736], [4.218, 2.564, 8.711], [3.542, 9.187, 7.564], [3.236, 0.069, 2.654], [6.479, 7.966, 6.589], [4.117, 7.719, 10.26], [2.428, 8.686, 4.918], [4.809, 2.133, 4.309], [1.303, 6.448, 2.827], [6.449, 8.909, 9.018], [3.175, 4.929, 8.848], [0.91, 6.256, 5.566], [8.617, 4.623, 0.512], [0.789, 5.823, 10.161]], "O": [[9.008, 1.914, 10.015], [6.444, 1.421, 9.889], [2.012, 7.393, 8.625], [3.965, 6.287, 6.383], [7.19, 6.307, 8.896], [0.459, 1.164, 1.63], [8.185, 3.691, 7.901], [3.437, 5.419, 1.009], [3.309, 0.194, 10.367], [8.201, 0.776, 7.915], [0.345, 9.176, 2.493], [7.953, 1.658, 2.168], [4.027, 7.846, 2.655], [2.025, 1.174, 7.815], [9.48, 6.636, 7.789], [5.955, 4.936, 6.268], [9.861, 0.588, 4.271], [0.815, 9.252, 7.089], [0.36, 3.221, 4.973], [7.772, 10.416, 5.508], [3.555, 5.124, 3.738], [6.071, 4.286, 0.032], [9.421, 7.321, 0.251], [5.634, 9.889, 1.271], [6.01, 2.718, 6.878], [5.389, 9.758, 4.553], [8.02, 9.116, 2.864], [7.86, 2.583, 5.183], [1.391, 9.139, 10.213], [8.75, 6.522, 2.665], [4.716, 2.361, 1.361], [0.002, 3.705, 8.559], [2.572, 3.624, 6.124], [8.779, 9.699, 0.629], [2.464, 2.834, 3.044], [9.044, 8.981, 8.405], [0.335, 4.023, 2.374], [5.562, 0.362, 7.172], [2.252, 0.957, 5.365], [6.396, 6.825, 4.235], [8.446, 5.247, 5.383]]}}, "run_times": ["melt and quench on the learned potential PET-MAD-S 1.6 (with VASP's single points, to correct its pressure), 6 runs (97 to 104 atoms): 5,313 to 10,399 s each on 4 vCPUs (AMD EPYC).", "r²SCAN+rVV10 relaxation in VASP, 6 runs (97 to 104 atoms): 210 to 437 s each on 16 vCPUs (AMD EPYC, Intel Xeon).", "r²SCAN response to a field in VASP, 4 runs (97 to 99 atoms): 1,182 to 1,620 s each on 16 vCPUs (AMD EPYC).", "r²SCAN+rVV10 force constants in VASP, 4 runs (97 to 99 atoms): 464 to 865 s each on 16 vCPUs (AMD EPYC, Intel Xeon).", "r²SCAN+rVV10 elastic constants in VASP, 6 runs (97 to 104 atoms): 791 to 1,166 s each on 16 vCPUs (AMD EPYC).", "HSE06 levels in VASP, 4 runs (97 to 99 atoms): 97 to 250 s each on 16 vCPUs (AMD EPYC, Intel Xeon).", "r²SCAN optical spectrum in VASP, 4 runs (97 to 99 atoms): 517 to 623 s each on 16 vCPUs (AMD EPYC, Intel Xeon)."]}